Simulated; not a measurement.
{"formula": "Sr6Sb3P", "space_group": "P2_1/c", "property": "orbital make-up of the electronic states", "method": {"name": "r²SCAN+rVV10, with Löwdin's projections of the states", "program": "our DFT code", "known_error": "In our tests on 61 crystals, our DFT code and VASP agreed within 0.05 eV on a centre and 1 point on a share nine times in ten, but another choice of orbitals often changes a share by 10 to 60% of itself, and typically moves a centre by 0.1 eV, or by 0.3 for an early metal's d and 0.7 for a metal's p."}, "notes": ["Our DFT code projects the states on free atoms' orbitals, made orthogonal by Löwdin's method, and our own script averages over energy, so counts and shares are approximate.", "A shell's centre is the mean energy of the middle 80% of its filled states, over all its element's atoms, and its marks are the means around their 10% and 90% points. Its count includes its share of the bonds, so a formally empty shell has one too.", "Energies are from the valence-band top, and states are counted down to −17 eV. A shell may have gaps between its marks, so its centre is a mean and needn't be a level. Weight in a distant band can pull a mark far out, and the centre too.", "The shares of the highest filled and the lowest empty state are means over any states that are degenerate with them. Those within 0.3 eV can differ, since a flatter band nearby can outweigh that state.", "The rest of the states lies in shells that aren't named, such as most elements' outer s, or in no orbital, as between the atoms. At the lowest empty state it is so large that the named shells are a poor description. Most metals' empty p shells aren't projected on, so their neighbours' counts and shares take in part of that weight.", "The empty d shell of Sr is projected on for the shares, and not for the counts.", "The d shell of Sr is wide enough to take in part of the neighbours' states, so its weight in the filled states can be too high.", "These states are calculated without spin–orbit coupling, which would split Sb 5p.", "The remaining notes are on the crystal's structure and ground state.", "The gap in r²SCAN+rVV10 is typically 20 to 30% too narrow, by our tests."], "structure": {"cell": {"a": 7.975, "b": 8.538, "c": 13.829, "beta": 124.91}, "sites": [["Sr", "4e", 0.1312, 0.1809, 0.4355], ["Sr", "4e", 0.251, 0.6999, 0.4278], ["Sr", "4e", 0.3995, 0.0687, 0.2595], ["Sb", "2a", 0, 0, 0], ["Sb", "4e", 0.2227, 0.0772, 0.7478], ["P", "2d", 0.5, 0, 0.5]], "relaxed_in": "r²SCAN+rVV10", "starting_structure": "a calculated one from the Alexandria database"}, "values": {"filled_shells": {"Sb 5s": {"electrons_per_atom": 1.8, "centre_eV": -7.78, "lower_mark_eV": -8.0, "upper_mark_eV": -7.5}, "Sb 5p": {"electrons_per_atom": 4.9, "centre_eV": -0.87, "lower_mark_eV": -1.9, "upper_mark_eV": -0.2}, "P 3p": {"electrons_per_atom": 5.0, "centre_eV": -1.18, "lower_mark_eV": -1.9, "upper_mark_eV": -0.5}}, "shares_within_0.3_eV_of_the_valence_band_top_percent": {"Sb 5p": 67, "Sr 4d": 24, "P 3p": 5, "the rest": 3}, "shares_within_0.3_eV_of_the_conduction_band_bottom_percent": {"Sr 4d": 59, "Sb 5s": 6, "Sb 5p": 5, "P 3p": 1, "the rest": 30}, "shares_of_the_highest_filled_state_percent": {"Sb 5p": 67, "Sr 4d": 26, "P 3p": 5, "the rest": 2}, "shares_of_the_lowest_empty_state_percent": {"Sr 4d": 30, "Sb 5s": 16, "Sb 5p": 4, "the rest": 49}}, "ground_state": {"method": "r²SCAN+rVV10", "program": "our DFT code", "energy_above_hull_meV_per_atom": 54, "magnetic_order": "none"}, "run_times": {"this_property": ["Our DFT code, r²SCAN+rVV10 single point with density of states, 2 runs (20 atoms, 36 k-points, 245-point k-mesh for the density of states): 78 to 86 s each on 16 vCPUs (AMD EPYC).", "Of these, the runs added for the analysis of the shells (methods run: r²SCAN+rVV10) used 23 vCPU-minutes.", "Of these, the runs added for the analysis of the band edges (methods run: r²SCAN+rVV10) used 21 vCPU-minutes.", "A calculation may also rest on runs that weren't added for it."]}}